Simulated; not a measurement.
{"formula": "La3Cu2CoO9", "space_group": "P-3m1", "property": "magnetic moments under pressure", "method": {"name": "r²SCAN+U (U = 2.3 eV on Co), from cells of slightly less and more volume with the shape and atoms relaxed, at 0 K", "program": "dft", "known_error": "In our tests of r²SCAN on three strongly magnetic metals, the net moment's fall with pressure was within 12% of the measured one in two of them, but three times too small in YFe₂, and in 29 crystals whose d ln m/d ln V was 1 or more, another meta-GGA found no magnetic order in half, and typically differed by a factor of two in the rest."}, "notes": ["The remaining notes are on the crystal's structure and ground state.", "r²SCAN binds monovalent Cu in oxides too weakly against divalent Cu and the metal, by about 0.1 eV for each Cu atom in our test against measurement. So it makes Cu₂O unstable against CuO and Cu, though the real one is stable.", "r²SCAN+U can choose the wrong magnetic order, or give one to a crystal that really has none."], "caution": "Some of these results are doubtful; see the notes after them.", "values": {"log_moment_slope_with_log_volume": null, "hydrostatic_bulk_modulus_GPa": null}, "structure": {"cell": {"a": 5.43, "c": 6.659}, "sites": [["La", "1a", 0, 0, 0], ["La", "2d", "1/3", "2/3", 0.3325], ["Cu", "2d", "1/3", "2/3", 0.8335], ["Co", "1b", 0, 0, 0.5], ["O", "3e", 0.5, 0, 0], ["O", "6i", 0.1637, 0.8363, 0.6643]], "relaxed_in": "r²SCAN+U (U = 2.3 eV on Co)", "starting_structure": "a calculated one from the Alexandria database"}, "ground_state": {"method": "r²SCAN+U", "program": "dft", "energy_above_hull_meV_per_atom": 41, "magnetic_order": "antiferromagnetic"}, "notes_on_the_results": {"notes": ["The atoms move on by up to 0.12 Å once they are relaxed more tightly, even with no strain, so the numbers that follow may be far off, and don't count as results. With 2% less and more volume (steps of 0.02 in ln V), and the shape and atoms relaxed, in the same magnetic order, the pressure changes by +3.75 and −2.95 GPa, which is a bulk modulus of 168 GPa. Each 1% of volume changes a by 0.33% and c by 0.35%. The integral of the spin density's size, which is 0.23 μB per atom, changes by −1.67% when squeezed and by +11.51% when stretched. Those make no single slope, as where the spin state changes. The squeezed side alone gives a d ln m/d ln V of 0.84 and the stretched side 5.75, and neither counts as a result.", "Its elastic constants didn't settle whether the structure is mechanically stable, and these results are for it with its symmetry kept.", "The remaining notes are on the crystal's structure and ground state.", "In its magnetic order, a distortion strains the crystal by up to 0.7% and shifts atoms by up to 0.01 Å, which is averaged out in the structure that is given.", "The crystal comes out as a metal with its U, which suits insulators: a U favours moments, and an order of charges or orbitals that would open a gap can be missed."]}, "run_times": {"this_property": ["r²SCAN+U relaxation in a fixed cell, 9 runs (30 atoms, 280 k-points, spin-polarised): from 3.6 min (8 steps) to 4.8 min (10 steps) on 16 vCPUs (AMD EPYC), summing to 39 min."]}}